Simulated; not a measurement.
{"formula": "FePd2Au3", "space_group": "P-1", "property": "magnetic ground state among collinear orders", "method": {"name": "r²SCAN", "program": "dft", "known_error": "On metals of V to Ni other than oxides and halides in our tests, it told rightly whether a magnet has a net moment or is an antiferromagnet in 82 of 96, made strong magnets' net moments 14% too large on average, and gave moments to 13 of 22 that have no magnetic order. Its competing phases and elements may have used any of our builds. Put on one zero, their energies agreed within 0.13 meV per atom in nine of ten, but about one magnetic run in fifty ended in another state."}, "notes": ["The moments are spins alone, and a site's is that within a sphere whose radius is about 0.4 of its atom's shortest bond.", "A label such as Pd1 counts that element's sites, in the structure's order.", "The values with spin–orbit coupling rest on a further run, with no atom moved and the spins started along c. All the others leave it out.", "r²SCAN puts the magnetic metals Cr, Fe and Co too low in energy beside many of their compounds, so one that has been made can seem unstable, most of all where that element is among its competing phases.", "Plain r²SCAN's moments in the antiferromagnetic metals that we tested were about right where the measured ones are large, but 1 to 2 μB too high where those are about 2 μB or less. Plain r²SCAN also gives moments, small or large, to many metals that have no magnetic order."], "caution": "Some of these results are doubtful; see the notes after them.", "structure": {"cell": {"a": 4.891, "b": 6.295, "c": 6.351, "alpha": 83.28, "beta": 81.8, "gamma": 81.7}, "sites": [["Fe", "2i", 0.1177, 0.3003, 0.4634], ["Pd", "2i", 0.1239, 0.6201, 0.1414], ["Pd", "2i", 0.3745, 0.8766, 0.3812], ["Au", "2i", 0.1191, 0.9637, 0.7832], ["Au", "2i", 0.368, 0.5424, 0.7042], ["Au", "2i", 0.3739, 0.2114, 0.0457]], "relaxed_in": "r²SCAN", "starting_structure": "a calculated one from the Alexandria database"}, "values": {"magnetic_order": "antiferromagnetic", "kind_of_order_is_decided_in_this_method": false, "net_moment_μB_per_formula_unit": 0.0, "site_moments_μB": {"Fe": [3.45, -3.45], "Pd1": [0.15, -0.15], "Pd2": [0.12, -0.12], "Au2": [0.04, -0.04]}, "with_spin_orbit": {"sizes_of_spin_moments_μB": {"Fe": 3.45, "Pd": 0.14}}, "without_it_on_the_same_k_points": {"sizes_of_spin_moments_μB": {"Fe": 3.46, "Pd": 0.14}}, "list_of_orders": [{"order": "parallel spins", "energy_meV_per_magnetic_atom": 0}, {"order": "the ground state's order (spins opposed in none of the Fe–Fe pairs at 2.66 Å, none at 4.08 Å, none at 4.89 Å, 1/3 at 6.30 Å and all at 6.33 Å)", "energy_meV_per_magnetic_atom": 3.0}, {"order": "spins opposed in none of the Fe–Fe pairs at 2.66 Å, none at 4.08 Å, half at 4.89 Å, 1/3 at 6.30 Å and all at 6.33 Å", "energy_meV_per_magnetic_atom": 15.9}, {"order": "spins opposed in none of the Fe–Fe pairs at 2.66 Å, all at 4.08 Å, none at 4.89 Å, 2/3 at 6.30 Å and none at 6.33 Å", "energy_meV_per_magnetic_atom": 22}, {"order": "spins opposed in all of the Fe–Fe pairs at 2.66 Å, none at 4.08 Å, 1/3 at 4.89 Å, all at 6.30 Å and none at 6.33 Å", "energy_meV_per_magnetic_atom": 109}]}, "ground_state": {"method": "r²SCAN", "program": "dft", "energy_above_hull_meV_per_atom": 32}, "notes_on_the_results": {"notes": ["By their coarse meshes of k-points, the list's energies can be several meV off.", "The magnetic order is undecided, since the lowest states are too close to rank with confidence. One of them has a net moment of 3.7 μB per formula unit, and the values are for another. Spins are parallel out to 6.29 Å, and opposed in all of the Fe–Fe pairs at 6.32 Å and in all at 6.35 Å. The spins form alternating (001) layers, 6.3 Å apart.", "This is the lowest state found from 18 collinear starts. The list's distances and energies, per Fe, are from rougher runs with fewer k-points, on the structure relaxed from parallel spins. With the two compared states relaxed and with the full k-points, this state lies 0.4 meV per Fe below parallel spins. The list leaves out further states, from +23 up."]}}